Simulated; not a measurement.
{"formula": "C6H5N5", "space_group": "P-1", "property": "orbital make-up of the electronic states", "method": {"name": "r²SCAN+rVV10, with Löwdin's projections of the states", "program": "our DFT code", "known_error": "In our tests on 61 crystals, our DFT code and VASP agreed within 0.05 eV on a centre and 1 point on a share nine times in ten, but another choice of orbitals often changes a share by 10 to 60% of itself, and typically moves a centre by 0.1 eV, or by 0.3 for an early metal's d and 0.7 for a metal's p."}, "notes": ["Our DFT code projects the states on free atoms' orbitals, made orthogonal by Löwdin's method, and our own script averages over energy, so counts and shares are approximate.", "A shell's centre is the mean energy of the middle 80% of its filled states, over all its element's atoms, and its marks are the means around their 10% and 90% points. Its count includes its share of the bonds, so a formally empty shell has one too.", "What a shell has below the lowest energy that is counted, as in the 2s bands of N, O and F, is left out, so its count can be short.", "Energies are from the valence-band top, and states are counted down to −12 eV. A shell may have gaps between its marks, so its centre is a mean and needn't be a level. Weight in a distant band can pull a mark far out, and the centre too.", "The shares of the highest filled and the lowest empty state are means over any states that are degenerate with them. Those within 0.3 eV can differ, since a flatter band nearby can outweigh that state.", "The rest of the states lies in shells that aren't named, such as most elements' outer s, or in no orbital, as between the atoms.", "The remaining notes are on the crystal's structure and ground state.", "In a crystal of molecules, the gap in r²SCAN+rVV10 was typically 35 to 45% narrower than by G₀W₀ in our tests."], "caution": "The crystal's structure or ground state is in some doubt; see the notes after the results.", "values": {"filled_shells": {"C 2p": {"electrons_per_atom": 2.6, "centre_eV": -4.93, "lower_mark_eV": -10.0, "upper_mark_eV": -0.5}, "H 1s": {"electrons_per_atom": 0.7, "centre_eV": -5.87, "lower_mark_eV": -10.0, "upper_mark_eV": -3.2}, "N 2p": {"electrons_per_atom": 3.5, "centre_eV": -3.66, "lower_mark_eV": -10.0, "upper_mark_eV": -0.2}}, "shares_within_0.3_eV_of_the_valence_band_top_percent": {"N 2p": 63, "C 2p": 21, "H 1s": 2, "the rest": 14}, "shares_within_0.3_eV_of_the_conduction_band_bottom_percent": {"C 2p": 65, "N 2p": 30, "the rest": 4}, "shares_of_the_highest_filled_state_percent": {"N 2p": 68, "C 2p": 15, "H 1s": 3, "the rest": 14}, "shares_of_the_lowest_empty_state_percent": {"C 2p": 62, "N 2p": 33, "the rest": 4}}, "structure": {"cell": {"a": 5.365, "b": 7.664, "c": 8.555, "alpha": 69.6, "beta": 82.17, "gamma": 66.66}, "sites": [["C", "2i", 0.004, 0.1853, 0.1386], ["C", "2i", 0.2565, 0.3351, 0.1659], ["C", "2i", 0.3255, 0.2428, 0.906], ["C", "2i", 0.349, 0.1466, 0.6823], ["C", "2i", 0.3858, 0.6796, 0.2969], ["C", "2i", 0.4601, 0.7688, 0.3891], ["H", "2i", 0.081, 0.8905, 0.9113], ["H", "2i", 0.2374, 0.6099, 0.3434], ["H", "2i", 0.2779, 0.0739, 0.6192], ["H", "2i", 0.369, 0.7735, 0.5095], ["H", "2i", 0.4038, 0.4052, 0.1394], ["N", "2i", 0.0621, 0.7762, 0.7212], ["N", "2i", 0.0985, 0.3199, 0.2965], ["N", "2i", 0.2047, 0.2527, 0.0613], ["N", "2i", 0.2408, 0.1504, 0.832], ["N", "2i", 0.4925, 0.673, 0.1474]], "relaxed_in": "r²SCAN+rVV10", "starting_structure": "a measured one from the Crystallography Open Database"}, "ground_state": {"method": "r²SCAN+rVV10", "program": "our DFT code", "energy_above_hull_meV_per_atom": 261, "magnetic_order": "none"}, "notes_on_the_results": {"notes": ["The remaining notes are on the crystal's structure and ground state.", "Its volume ends 8% smaller than in the measured structure from which it began. The calculation leaves out thermal and zero-point expansion.", "Learned potentials relaxed some other structures of this formula and put them higher, and DFT didn't calculate them, so one may still be lower."]}, "run_times": {"this_property": ["Our DFT code, r²SCAN+rVV10 single point with density of states (32 atoms, 60 k-points, 693-point k-mesh for the density of states): 34 s on 16 vCPUs (AMD EPYC)."]}}